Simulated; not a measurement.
{"formula": "BaMgPd", "space_group": "Pnma", "property": "orbital make-up of the electronic states", "method": {"name": "r²SCAN, with Löwdin's projections of the states", "program": "our DFT code", "known_error": "In our tests on 61 crystals, our DFT code and VASP agreed within 0.05 eV on a centre and 1 point on a share nine times in ten, but another choice of orbitals often changes a share by 10 to 60% of itself, and typically moves a centre by 0.1 eV, or by 0.3 for an early metal's d and 0.7 for a metal's p."}, "notes": ["Our DFT code projects the states on free atoms' orbitals, made orthogonal by Löwdin's method, and our own script averages over energy, so counts and shares are approximate.", "A shell's centre is the mean energy of the middle 80% of its filled states, over all its element's atoms, and its marks are the means around their 10% and 90% points. Its count includes its share of the bonds, so a formally empty shell has one too.", "Energies are from the Fermi level, and states are counted down to −12 eV, or −17 for Ba 5p. A shell may have gaps between its marks, so its centre is a mean and needn't be a level. Weight in a distant band can pull a mark far out, and the centre too.", "Densities of states are of both spins, and are converged to about 5%, except beside narrow peaks and in dips. Those at the Fermi level are averaged over about 0.1 eV, so beside a steep edge they take in its tail.", "The empty d shell of Ba is projected on for the shares, and not for the counts.", "The d shell of Ba is wide enough to take in part of the neighbours' states, so its weight at the Fermi level can be too high.", "These states are calculated without spin–orbit coupling, which would split Ba 5p."], "caution": "Some of these results are doubtful; see the notes after them.", "values": {"filled_shells": {"Ba 5p": {"electrons_per_atom": 6.0, "centre_eV": -13.99, "lower_mark_eV": -14.2, "upper_mark_eV": -13.8}, "Pd 4d": {"electrons_per_atom": 9.7, "centre_eV": -2.86, "lower_mark_eV": -3.4, "upper_mark_eV": -2.5}}, "states_at_the_fermi_level_per_eV_per_atom": 0.42, "mean_states_per_eV_per_atom_in_ranges_from_the_fermi_level": {"−1.5 to 0 eV": 0.41, "−0.3 to 0 eV": 0.38, "0 to 0.3 eV": 0.52, "0 to 1.5 eV": 0.71}, "shares_at_the_fermi_level_percent": {"Ba 5d": 48, "Pd 4d": 6, "the rest": 46}, "states_at_the_fermi_level_per_eV_per_atom_of_its_element": {"Ba 5d": 0.6, "Pd 4d": 0.08}}, "structure": {"cell": {"a": 7.925, "b": 4.54, "c": 9.251}, "sites": [["Ba", "4c", 0.0333, 0.25, 0.1797], ["Mg", "4c", 0.127, 0.25, 0.5512], ["Pd", "4c", 0.2865, 0.25, 0.8915]], "relaxed_in": "r²SCAN", "starting_structure": "a calculated one from the Alexandria database"}, "ground_state": {"method": "r²SCAN", "program": "our DFT code", "energy_above_hull_meV_per_atom": 15, "magnetic_order": "none"}, "notes_on_the_results": {"notes": ["Within 1.5 eV of the Fermi level the density of states, per eV and atom and averaged over about 0.1 eV, is highest (1.13) at +1.45 eV. Within 1.5 eV of the Fermi level it is lowest (0.30) at the lower end of that range.", "The rest of the states lies in shells that aren't named, such as most elements' outer s, or in no orbital, as between the atoms. At the Fermi level it is so large that the named shells are a poor description. Most metals' empty p shells aren't projected on, so their neighbours' counts and shares take in part of that weight.", "The remaining notes are on the crystal's structure and ground state.", "Another structure of this formula, one from OQMD in space group P4/nmm, lies 8 meV per atom below the crystal."]}, "run_times": {"this_property": ["Our DFT code, r²SCAN single point with density of states, 2 runs (12 atoms, 160 k-points, 945-point k-mesh for the density of states): 32 to 33 s each on 16 vCPUs (AMD EPYC).", "Of these, the runs added for the analysis of the shells (methods run: r²SCAN) used 8.8 vCPU-minutes.", "Of these, the runs added for the analysis of the Fermi level (methods run: r²SCAN) used 8.5 vCPU-minutes.", "A calculation may also rest on runs that weren't added for it."]}}